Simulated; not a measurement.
{"formula": "CaFeRuSi2", "space_group": "I-4m2", "property": "magnetic ground state among collinear orders", "method": {"name": "r²SCAN", "program": "dft", "known_error": "On metals of V to Ni other than oxides and halides in our tests, it told rightly whether a magnet has a net moment or is an antiferromagnet in 82 of 96, made strong magnets' net moments 14% too large on average, and gave moments to 13 of 22 that have no magnetic order. Its competing phases and elements may have used any of our builds. Put on one zero, their energies agreed within 0.13 meV per atom in nine of ten, but about one magnetic run in fifty ended in another state."}, "notes": ["The moments are spins alone, and a site's is that within a sphere whose radius is about 0.4 of its atom's shortest bond.", "Moments that are too large can reverse the polarisation's sign, as they do in iron.", "r²SCAN puts the magnetic metals Cr, Fe and Co too low in energy beside many of their compounds, so one that has been made can seem unstable, most of all where that element is among its competing phases.", "In our tests r²SCAN made most magnetic metals' net moments too large, a few by over half. A weak moment can be several times too large, and even a large one may not be real."], "caution": "Some of these results are doubtful; see the notes after them.", "values": {"magnetic_order": "ferromagnetic", "kind_of_order_is_decided_in_this_method": true, "net_moment_μB_per_formula_unit": 2.27, "magnetisation_T": 0.33, "site_moments_μB": {"Fe": 2.34, "Ru": 0.1, "Si": -0.06}, "spin_polarisation_at_fermi_level_percent": -17, "list_of_orders": [{"order": "parallel spins", "energy_meV_per_magnetic_atom": 0}, {"order": "spins opposed in 1/4 of the Fe–Fe pairs at 3.96 Å and 1/4 at 5.90 Å", "energy_meV_per_magnetic_atom": 23}, {"order": "spins opposed in half of the Fe–Fe pairs at 3.96 Å and half at 5.90 Å", "energy_meV_per_magnetic_atom": 27}, {"order": "spins opposed in all of the Fe–Fe pairs at 3.96 Å and half at 5.90 Å", "energy_meV_per_magnetic_atom": 44}]}, "structure": {"cell": {"a": 3.957, "c": 10.382}, "sites": [["Ca", "2a", 0, 0, 0], ["Fe", "2c", 0, 0.5, 0.25], ["Ru", "2d", 0, 0.5, 0.75], ["Si", "4e", 0, 0, 0.3777]], "relaxed_in": "r²SCAN", "starting_structure": "a calculated one from the Alexandria database"}, "ground_state": {"method": "r²SCAN", "program": "dft", "energy_above_hull_meV_per_atom": 26}, "notes_on_the_results": {"notes": ["By their coarse meshes of k-points, the list's energies can be several meV off.", "The polarisation is averaged over about 0.1 eV, and is negative since it favours the minority spin.", "This is the lowest state found from ten collinear starts. The list's distances and energies, per Fe, are from rougher runs with fewer k-points, on the structure relaxed from parallel spins. With the two compared states relaxed and with the full k-points, the best other state of short period (spins opposed in half of the pairs at 3.96 Å and half at 5.90 Å) lies 25 meV per Fe higher. An order that turns over less often, as with two layers up and two down, or unevenly, as with one spin in four, lies closer to parallel spins, at +16.5 meV per Fe with the full k-points, but isn't counted as the best other state. The list leaves out further states, from +49 up."]}}